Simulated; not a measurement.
{"formula": "Y2CoIrB2N2", "space_group": "P-4m2", "property": "magnetic moments under pressure", "method": {"name": "r²SCAN, from cells of slightly less and more volume with the shape and atoms relaxed, at 0 K", "program": "dft", "known_error": "In our tests of r²SCAN on three strongly magnetic metals, the net moment's fall with pressure was within 12% of the measured one in two of them, but three times too small in YFe₂, and in 29 crystals whose d ln m/d ln V was 1 or more, another meta-GGA found no magnetic order in half, and typically differed by a factor of two in the rest."}, "notes": ["The values leave out spin–orbit coupling."], "caution": "The crystal's structure or ground state is in some doubt; see the notes after the results.", "structure": {"cell": {"a": 3.566, "c": 7.551}, "sites": [["Y", "2g", 0, 0.5, 0.3367], ["Co", "1a", 0, 0, 0], ["Ir", "1b", 0.5, 0.5, 0], ["B", "2g", 0, 0.5, 0.8441], ["N", "2g", 0, 0.5, 0.6445]], "relaxed_in": "r²SCAN", "starting_structure": "a calculated one from the Open Quantum Materials Database"}, "values": {"log_moment_slope_with_log_volume": null, "hydrostatic_bulk_modulus_GPa": 214}, "ground_state": {"method": "r²SCAN", "program": "dft", "energy_above_hull_meV_per_atom": 0, "magnetic_order": "ferromagnetic", "kind_of_order_is_decided_in_this_method": false}, "notes_on_the_results": {"notes": ["With 2% less and more volume (steps of 0.02 in ln V), and the shape and atoms relaxed, in the same magnetic order, the pressure changes by +4.46 and −4.09 GPa, which is a bulk modulus of 214 GPa. Each 1% of volume changes a by 0.37% and c by 0.27%.", "The moments are too weak for a slope, at 0.049 μB per atom. From the squeezed cell to the stretched one, the integral of the spin density's size is 0.048, 0.049 and 0.049 μB per atom.", "The remaining notes are on the crystal's structure and ground state.", "The magnetic order is undecided, since the lowest states are too close to rank with confidence. DFT often gives a metal weak moments that the real one lacks, so this one's may not be real."]}, "run_times": {"this_property": ["r²SCAN relaxation in a fixed cell, 7 runs (8 atoms, 968 k-points, spin-polarised, 4 steps): 18 to 29 s each on 16 vCPUs (AMD EPYC), summing to 2.8 min."]}}